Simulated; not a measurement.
{"title": "HF splitting its H–F bond, from starts over AlF and O, on amorphous Al₂O₃ with 7.2 F per nm², at site 2", "sort": "a cation's further halogenation", "process": "chemical etching, by neutral molecules or atoms in a vacuum, with no ions, light or solvent", "equation": "*AlF + HF(g) → *AlF–F + H (on 1 O)", "notation": "A star marks an atom that is bound to the rest of the solid, a dot a dangling bond, and (g) one molecule or atom in the gas. A cation is written with every halogen that touches it, shared ones included, and without its other anions, so that isn't its valence.", "surface": "amorphous Al₂O₃ with 7.2 F per nm². The values are those of this slab's site 2 alone, and a glass's other sites can differ widely, even with the same formula.", "molecules": ["HF, hydrogen fluoride"], "series": [{"series": "A molecule parts over two of the surface's atoms (the proton's relay: none; the surface: amorphous Al₂O₃ with 7.2 F per nm²; the site: 2; the cation's halogens: F; the atoms to which its halves are drawn: Al and O)", "what_changes": "the etchant", "here": "HF"}, {"series": "A molecule parts over two of the surface's atoms (the etchant: HF; the surface: amorphous Al₂O₃ with 7.2 F per nm²; the site: 2; the cation's halogens: F; the atoms to which its halves are drawn: Al and O)", "what_changes": "the proton's relay", "here": "none"}, {"series": "A molecule parts over two of the surface's atoms (the etchant: HF; the proton's relay: none; the cation's halogens: F; the atoms to which its halves are drawn: a cation and O)", "what_changes": "the surface and its site", "here": "amorphous Al₂O₃ with 7.2 F per nm²; site 2, Al and O"}], "method": {"slab": "The slab was cut from a glass that the learned potential PET-MAD-S 1.6 quenched from the melt, and that r²SCAN+rVV10 relaxed to zero stress. Its lower part is held, and carries three split water molecules. That potential placed the water, and annealed the slab, and r²SCAN+rVV10 then chose among several forms. The top's F atoms took the places of the hydroxyls from four split water molecules. For this record DFT relaxed all but the 52 held atoms of the slab's 103 (Al₃₆H₆O₅₃F₈), in a periodic cell of 10.36 by 10.70 Å at 90° (1.11 nm²) that is 25 Å high. The cell's sides and the held atoms' places were set beforehand, with our DFT code, another plane-wave PAW code.", "dft": "Plane-wave PAW DFT in VASP 6.6.1, with a cutoff of 500 eV, the Γ point alone, Gaussian smearing of 0.01 eV and a dipole correction. Each gas is one molecule in a box, at the same cutoff. The PAW datasets are VASP's Al, F_GW_new, H_GW and O_GW_new, whose projectors are applied in real space on slabs. Structures were converged on r²SCAN+rVV10's own forces, to 0.03 eV/Å unless a doubt says otherwise, by our optimiser, in which a learned potential only chooses the next point. Each energy is then a single point from a fresh start, with its total moment held at a whole number. Where a closed shell on a slab had orbitals that polarise easily, or a narrow gap, a start with opposed moments was tried too, and a triplet if that won, if the gap was narrow or, in r²SCAN+rVV10, if one atom had filled and empty levels close together. A molecule with a small gap was tried at other total moments. Other methods began from r²SCAN+rVV10's moments, and on a slab kept an open shell's total. The lowest state is given, and that search can miss a lower one. The values in HSE06-D3(BJ), rev-vdW-DF2 and RPBE are such single points on r²SCAN+rVV10's structures, and not those methods' own minima or saddles. RPBE has no dispersion term, so can put a state that dispersion binds, as it does a large adsorbed molecule, far too high. Short launches in RPBE start each run, seed its spins, and print the charges of r²SCAN+rVV10's orbitals, which they then hold still. Their energies and forces, of which VASP can warn, aren't used. HSE06's exact exchange is on VASP's coarser grid (PRECFOCK = Fast), which by an estimate puts about 1% of such cases off by 0.02 to 0.05 eV, or over 10% of a small value.", "search": "Paths were searched with the potential PET-MAD (PET-MAD-S 1.6, learned from r²SCAN without spin), with D3(BJ) added. From 6 choices of reacting atoms it relaxed 98 poses with the bonds half made, tried to climb from 6 of them to saddles, and drove the bonds from 10 other starts, and found 11 paths, repeats included. The choices were of these sorts: over two bonded atoms; over two atoms that aren't bonded. 6 of the lowest paths were then tried in DFT. The record gives one that runs downhill from the gas if there is one, and otherwise the lowest, preferring those without side reactions. Each saddle has a negative curvature in DFT, and was followed down on both sides. A lower path, or another reaction altogether, may exist. Any barrier between the gas and the path's start wasn't searched for in DFT. Beside those counts, a second search from 25 new starts, with another learned potential, offered DFT two further paths.", "zero_point_terms": "They are harmonic, from the vibrations of 10 atoms at and around the reacting bonds, with all the others held. DFT's are from central differences of 0.03 Å, which soften the turning of an X–H, so that a free H₂'s or HF's reads up to about 200i cm⁻¹. "}, "known_errors": ["This sort of step hasn't been checked against measurements. Where 17 saddles from the same search were set against experiments, mostly for small molecules on silicon and metals, r²SCAN+rVV10's energy from the gas was off by 0.38 eV on average (70% of their mean size), and too low in 16. These checks, and any counts of repeated searches, are from calculations in our DFT code, another code. The quickest 26 of 28 steps that were searched afresh in both codes had the same sort of outcome, though in one a search found only a part of the path. Their r²SCAN+rVV10 barriers and other energies differed by a mean 0.018 eV (under 2%), and by at most 0.05 eV but for two reaction energies (0.13 and 0.28 eV), whose searches probably found different products. The other 2 weren't compared.", "In a random 44 steps with a whole barrier, a harder search from another seed moved that by a mean 0.04 eV (3%), and lowered no highest saddle by over 0.05 eV, but in two it found only a barrier 0.3 or 0.5 eV (5 or 48%) higher. Of eight with a partial or stray path, it lowered one by 1.05 eV (75% of those barriers' mean). Of 11 with no barrier, it gave a saddle in one. ", "Energies are electronic ones, extrapolated to no smearing, with no zero-point, thermal or entropy terms and no spin–orbit coupling. They hold for this slab and coverage, and the slab's size wasn't varied for this case."], "doubts": ["This is one patch of 1.1 nm² of one glass, whose sites differ from each other and from other patches'.", "Some of these results are doubtful; see the notes after them."], "reacting_bonds": {"mechanism_searched": "The molecule's F goes to Al. Its H is drawn towards O, but may end elsewhere.", "site_and_mechanism": "over two bonded atoms", "bonds_to_form": ["Al89–F104"], "bonds_to_break": ["F104–H105"], "pairs_that_the_search_drew_together": ["O78–H105"], "bonds_free_to_break_or_stay": ["Al89–O78"]}, "outcome": "One saddle was found on the path.", "values": [{"quantity": "barrier", "definition": "The energy of the saddle less that of the adsorbed complex. The path itself starts 0.22 eV above the latter, and no barrier between those two was calculated.", "eV": {"r²SCAN+rVV10": 0.39, "HSE06-D3(BJ)": 0.44, "rev-vdW-DF2": 0.42, "RPBE": 0.49}, "agreement": "The slab's 3 methods with dispersion span 0.05 eV, or 13% of r²SCAN+rVV10's value.", "zero_point_term_to_add_eV": {"r²SCAN+rVV10": -0.05}}, {"quantity": "saddle's energy from the gas", "definition": "The energy of the saddle less that of the reactants apart. It's negative where the saddle lies below the gas's level.", "eV": {"r²SCAN+rVV10": -0.62, "HSE06-D3(BJ)": -0.46, "rev-vdW-DF2": -0.5, "RPBE": -0.13}, "agreement": "The slab's 3 methods with dispersion agree on the sign, and span 0.16 eV, or 26% of r²SCAN+rVV10's value. RPBE, without dispersion, has the same sign as r²SCAN+rVV10.", "zero_point_term_to_add_eV": {"r²SCAN+rVV10": 0.02}}, {"quantity": "reverse barrier", "definition": "The energy of the saddle less that of the path's end.", "eV": {"r²SCAN+rVV10": 0.78, "HSE06-D3(BJ)": 0.82, "rev-vdW-DF2": 0.85, "RPBE": 1.13}, "agreement": "The slab's 3 methods with dispersion span 0.07 eV, or 9% of r²SCAN+rVV10's value.", "zero_point_term_to_add_eV": {"r²SCAN+rVV10": -0.07}}, {"quantity": "adsorption energy", "definition": "The energy of the adsorbed complex less that of the reactants apart. It's negative where the gas binds, before it reacts. Only places near the reacting sites were searched.", "eV": {"r²SCAN+rVV10": -1.01, "HSE06-D3(BJ)": -0.9, "rev-vdW-DF2": -0.92, "RPBE": -0.62}, "agreement": "The slab's 3 methods with dispersion agree on the sign, and span 0.11 eV, or 11% of r²SCAN+rVV10's value. RPBE, without dispersion, has the same sign as r²SCAN+rVV10.", "zero_point_term_to_add_eV": {"r²SCAN+rVV10": 0.07}}, {"quantity": "reaction energy", "definition": "The energy of the path's end less that of the reactants apart. It's negative where the step releases energy. The product is the minimum in which this path ends, and may not be the lowest.", "eV": {"r²SCAN+rVV10": -1.4, "HSE06-D3(BJ)": -1.28, "rev-vdW-DF2": -1.35, "RPBE": -1.26}, "agreement": "The slab's 3 methods with dispersion agree on the sign, and span 0.12 eV, or 9% of r²SCAN+rVV10's value. RPBE, without dispersion, has the same sign as r²SCAN+rVV10.", "zero_point_term_to_add_eV": {"r²SCAN+rVV10": 0.09}}], "rate_constants": {"about": "log₁₀ of rates in s⁻¹ over one saddle at one site, by harmonic transition-state theory. Each takes its method's energies, and r²SCAN+rVV10's quantum vibrations of the atoms that the zero-point terms cover, with those under 50 cm⁻¹ raised to that. The spread is that of the methods with dispersion. It isn't the whole error, since tunnelling, other paths, anharmonic motion and the other atoms' entropy are left out. None is given where a barrier is too low for the theory, or from a molecule that the method binds by under 3kT. They haven't been checked against measurements, and aren't rates of growth or etching.", "tables": [{"of": "From the adsorbed complex over the saddle. The molecule can desorb instead, so this doesn't rank gases by how readily they react.", "rates": [{"celsius": 25, "log10_per_second": {"r²SCAN+rVV10": 6.9, "HSE06-D3(BJ)": 6.2, "rev-vdW-DF2": 6.5, "RPBE": 5.4}, "spread_in_decades": 0.7}, {"celsius": 250, "log10_per_second": {"r²SCAN+rVV10": 9.6, "HSE06-D3(BJ)": 9.2, "rev-vdW-DF2": 9.4, "RPBE": 8.7}, "spread_in_decades": 0.4}, {"celsius": 600, "log10_per_second": {"r²SCAN+rVV10": 11.0, "HSE06-D3(BJ)": 10.8, "rev-vdW-DF2": 10.9, "RPBE": 10.5}, "spread_in_decades": 0.2}]}, {"of": "Backwards from the path's end over the saddle.", "rates": [{"celsius": 25, "log10_per_second": {"r²SCAN+rVV10": 0.1, "HSE06-D3(BJ)": -0.5, "rev-vdW-DF2": -1.0, "RPBE": -5.8}, "spread_in_decades": 1.1}, {"celsius": 250, "log10_per_second": {"r²SCAN+rVV10": 5.2, "HSE06-D3(BJ)": 4.8, "rev-vdW-DF2": 4.5, "RPBE": 1.8}, "spread_in_decades": 0.7}, {"celsius": 600, "log10_per_second": {"r²SCAN+rVV10": 7.9, "HSE06-D3(BJ)": 7.7, "rev-vdW-DF2": 7.5, "RPBE": 5.9}, "spread_in_decades": 0.4}]}]}, "notes": ["A separate search over sites and conformers found no product of this equation alone that lies more than 0.05 eV below this path's."], "states": {"about": "All of these are r²SCAN+rVV10's, unless a key names another method. An atom's number is its place in the cell, and a bonded neighbour is any atom within about 1.3 times the sum of the covalent radii, which at a saddle can be a mere contact. Energies count from the surface before the step, with any arriving gas far away. An imaginary wavenumber is from DFT's curvature along a direction that the optimiser's model gave, so its size is roughly a lower limit. Stiff vibrations are the harmonic ones above 1300 cm⁻¹, of the atoms around the reacting bonds alone. A slab's gap and edges are those of the whole thin slab at its k-points, surface states and underside included, so they aren't the material's own. Where a molecule has no bound empty level, its LUMO is a state of its box. The dipole is the whole cell's, and is positive where its positive end is on top. Bader's charges are from VASP's smooth valence density, in basins that critic2 found, and in tests lay up to 0.23 e from those of our DFT code (about 6% of Si's, and 10% of H's). ", "in_order": [{"state": "the surface before the step", "is": "a minimum", "lengths_Å": {"Al89–O78": 1.88}, "bonded_neighbours_Å": {"O78": "Al72 1.76, Al65 1.80, Al89 1.88", "Al89": "F71 1.78, O81 1.80, O78 1.88, O90 1.88, O56 1.88"}, "bader_charges_e": {"O78": -1.65, "Al89": 2.52}, "gap_eV": {"r²SCAN+rVV10": 4.48, "HSE06-D3(BJ)": 5.53}, "band_edges_from_the_vacuum_eV": {"r²SCAN+rVV10": {"highest_filled": -8.39, "lowest_empty": -3.91}, "HSE06-D3(BJ)": {"highest_filled": -9.28, "lowest_empty": -3.74}}, "dipole_e_Å": -1.36}, {"state": "the arriving gas", "is": "a molecule of HF", "lengths_Å": {"F104–H105": 0.92}, "stiff_vibrations_per_cm": [4055], "bonded_neighbours_Å": {"F104": "H105 0.92", "H105": "F104 0.92"}, "bader_charges_e": {"F104": -0.77, "H105": 0.77}, "homo_lumo_gap_eV": {"r²SCAN+rVV10": 9.72, "HSE06-D3(BJ)": 10.73}}, {"state": "the adsorbed complex", "is": "a minimum off the path, the lowest that was found with the gas whole, which may lie at another site", "energy_eV": -1.01, "lengths_Å": {"F104–H105": 1.03, "F104–Al89": 1.91, "H105–F100": 1.39}, "stiff_vibrations_per_cm": [2281], "bonded_neighbours_Å": {"Al89": "F71 1.80, F104 1.91, O81 1.83, O90 1.86, O78 1.93, O56 2.16", "F100": "Al75 1.73", "F104": "H105 1.03, Al89 1.91", "H105": "F104 1.03"}, "bader_charges_e": {"Al89": 2.54, "F100": -0.82, "F104": -0.82, "H105": 0.78, "sum over the atoms from the gas": -0.04}, "gap_eV": {"r²SCAN+rVV10": 4.63, "HSE06-D3(BJ)": 5.68}, "dipole_e_Å": -1.38, "other_bonds_since_the_reactants": "Al84–F100 parted"}, {"state": "the path's start", "is": "a minimum", "energy_eV": -0.79, "lengths_Å": {"Al89–F104": 2.02, "F104–H105": 0.94, "O78–H105": 2.93, "Al89–O78": 1.91}}, {"state": "the saddle", "is": "a saddle", "energy_eV": -0.62, "lengths_Å": {"Al89–F104": 1.9, "F104–H105": 1.06, "O78–H105": 1.39, "Al89–O78": 2.13}, "angles_deg": {"H105–F104–Al89": 82, "O78–Al89–F104": 70}, "imaginary_wavenumber_per_cm": 322, "stiff_vibrations_per_cm": [2059], "bonded_neighbours_Å": {"O78": "Al72 1.78, Al65 1.83, Al89 2.13", "Al89": "F71 1.80, F104 1.90, O81 1.81, O90 1.82, O56 2.03, O78 2.13", "F104": "H105 1.06, Al89 1.90", "H105": "F104 1.06"}, "bader_charges_e": {"O78": -1.59, "Al89": 2.53, "F104": -0.79, "H105": 0.71, "sum over the atoms from the gas": -0.08}, "gap_eV": {"r²SCAN+rVV10": 4.5, "HSE06-D3(BJ)": 5.55}, "dipole_e_Å": -1.39}, {"state": "the path's end", "is": "a minimum", "energy_eV": -1.4, "lengths_Å": {"Al89–F104": 1.64, "F104–H105": 3.75, "O78–H105": 0.97, "Al89–O78": 3.04}, "stiff_vibrations_per_cm": [3650], "bonded_neighbours_Å": {"O78": "H105 0.97, Al72 1.83, Al65 1.86", "Al89": "F104 1.64, F71 1.77, O90 1.76, O81 1.82", "F104": "Al89 1.64", "H105": "O78 0.97"}, "bader_charges_e": {"O78": -1.49, "Al89": 2.51, "F104": -0.84, "H105": 0.66, "sum over the atoms from the gas": -0.18}, "gap_eV": {"r²SCAN+rVV10": 4.61, "HSE06-D3(BJ)": 5.68}, "dipole_e_Å": -1.5, "other_bonds_since_the_reactants": "O56–Al89 parted"}]}, "structures": {"about": "Positions in Å of the reacting groups and the atoms that hold them, with the vacuum along +z. The minima and saddles are r²SCAN+rVV10's. The slab is periodic in its plane, so two bonded atoms may be printed a cell apart.", "the path's start": "O56 8.62 5.90 13.53; Al65 5.14 5.95 14.38; F71 9.01 6.74 15.85; Al72 7.06 8.49 13.95; O78 6.49 7.06 14.80; O81 6.18 4.65 15.00; Al89 7.68 5.64 15.26; O90 8.72 4.09 15.40; F104 7.19 5.88 17.21; H105 7.56 6.69 17.50", "the saddle": "O56 8.60 5.88 13.55; Al65 5.11 5.91 14.37; F71 9.05 6.71 15.85; Al72 7.04 8.51 13.95; O78 6.39 7.13 14.87; O81 6.22 4.66 14.96; Al89 7.74 5.56 15.36; O90 8.76 4.05 15.43; F104 6.91 6.25 16.93; H105 6.52 6.95 16.24", "the path's end": "O56 8.62 5.92 13.44; Al65 5.02 5.87 14.42; F71 8.78 6.63 15.84; Al72 7.03 8.55 13.89; O78 6.00 7.39 14.85; O81 6.28 4.76 15.08; Al89 7.75 5.21 16.06; O90 8.82 3.94 15.49; F104 7.30 5.29 17.64; H105 5.64 7.94 15.56"}, "notes_on_the_results": {"doubts": ["On this path Al89 moves by 1.0 Å and parts from O78 and O56, so the values include pulling it from its site. The molecule may split more easily in another way."]}, "run_times": ["search for the step's paths with the learned potential PET-MAD and D3(BJ) (105 atoms): 3,592 s on 16 vCPUs (AMD EPYC).", "starts for a second search with the learned potential PET-MAD and D3(BJ) (105 atoms): 287 s on 8 vCPUs (AMD EPYC).", "searches for saddles and their ends with a learned potential, and not DFT (105 atoms): 87 s on one shared H100.", "single points on a second search's paths with the learned potential PET-MAD and D3(BJ) (105 atoms): 151 s on 4 vCPUs (AMD EPYC).", "r²SCAN+rVV10 relaxation in VASP, with the learned potential PET-MAD choosing the steps, 8 runs (103 to 105 atoms): 246 to 925 s each on 32 vCPUs (AMD EPYC, Intel Xeon).", "r²SCAN+rVV10 single point in VASP, after a rough start in RPBE, 11 runs (103 to 105 atoms): 182 to 294 s each on 32 vCPUs (AMD EPYC).", "r²SCAN+rVV10 relaxation of a molecule in VASP, with the learned potential PET-MAD choosing the steps (2 atoms): 112 s on 8 vCPUs (AMD EPYC).", "r²SCAN+rVV10 single point of a molecule in VASP, after a rough start in RPBE (2 atoms): 94 s on 8 vCPUs (AMD EPYC).", "r²SCAN+rVV10 search for saddles and their ends in VASP, with the learned potential PET-MAD choosing the steps (105 atoms): 4,371 s on 32 vCPUs (Intel Xeon).", "search for the lowest product with the learned potential PET-MAD and D3(BJ) (105 atoms): 324 s on 16 vCPUs (AMD EPYC).", "rev-vdW-DF2 single point of a molecule in VASP, after a rough start in RPBE (2 atoms): 34 s on 8 vCPUs (AMD EPYC).", "RPBE single point of a molecule in VASP, after a rough start in RPBE (2 atoms): 20 s on 8 vCPUs (AMD EPYC).", "HSE06-D3(BJ) single point of a molecule in VASP, after a rough start in RPBE (2 atoms): 30 s on 8 vCPUs (AMD EPYC).", "rev-vdW-DF2 single point in VASP, after a rough start in RPBE, 4 runs (103 to 105 atoms): 119 to 133 s each on 16 vCPUs (AMD EPYC).", "RPBE single point in VASP, after a rough start in RPBE, 4 runs (103 to 105 atoms): 111 to 171 s each on 16 vCPUs (AMD EPYC).", "HSE06-D3(BJ) single point in VASP, after a rough start in RPBE, 4 runs (103 to 105 atoms): 282 to 425 s each on 32 vCPUs (AMD EPYC, Intel Xeon).", "r²SCAN+rVV10 force constants by finite differences in VASP, 4 runs (103 to 105 atoms): 1,738 to 3,917 s each on 32 vCPUs (AMD EPYC).", "r²SCAN+rVV10 force constants by finite differences in VASP (2 atoms): 263 s on 8 vCPUs (AMD EPYC)."]}